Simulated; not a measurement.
{"material": "amorphous SiO₂/largely crystalline HfO₂ with an oxide layer of 50% Mg and 50% W, at 3.6×10¹⁴ cations/cm²", "family": "thinner and thicker dipole layers between amorphous silica and largely crystalline hafnia", "design": {"dopant": "Mg", "codopant": "W", "share": 50, "cations": 4}, "added_cations_1e14_per_cm2": {"Mg": 1.81, "W": 1.81}, "method": "Learned potentials made this structure. NEP89 quenched the two films, and PET-MAD relaxed them, and then, with every mass set to 25 u, melted the middle of the stack at 5000 K, held it at 3200 K for 4.5 ps, cooled it to 1400 K in 9 ps and then to 100 K, and relaxed it. r²SCAN at 500 eV (PAW, Γ point, dipole correction) then relaxed it for up to 12 steps, towards 0.12 eV/Å. Atoms tagged 0 stayed where the potentials put them, and those tagged 2 moved as one body. The undoped stacks' and crystalline oxides' values were calculated beforehand in the DFT code, with the same PAW files. A threshold shift is the vacuum step of a blank, which is the same stack with a layer of HfO₂, less this stack's. The blank's layer has as many cations as this one. What HSE06 adds to the blank is taken from a blank with eight. No cell was tested for whether bonds still join the silica to the hafnia.", "check_against_measurements": "At this dose the method failed its check. With La, Al and Y, mean shifts from the blank were 0.165 V off, where predicting no shift gives 0.166, though the three came out in the measured order. From the stack with no layer, which wasn't the check's zero, they were 0.05 V off. The measured values were interpolated or scaled from other doses, and the other elements and quantities are unchecked at this one. Measured with Mg alone, in other stacks: −0.2 V (Ritzenthaler et al., ICICDT 2015) and −0.5 V (Sato et al., VLSI Symposium 2008), both at unknown doses. No measured shift was compared for W.", "limits": "There is no silicon channel, gate metal or fixed charge, and the layer was put at the interface by hand. The potentials have no explicit long-range electrostatics. PET-MAD's energies favour large dipoles more than r²SCAN's do, so it probably exaggerates differences between layers. The slab's free faces can set its gap. The melt's height is fixed by an assumed volume for each oxide, which the added thickness mostly repeats.", "note": "This is one small glass. Its step scatters from glass to glass by 0.6 to 1.2 V, depending on the layer, so only the mean of many is a prediction. A state's shares are as the DFT code divides it among the atoms, and another division would give other shares.", "zero_of_the_shifts": "The blank only adds HfO₂ to HfO₂, which should shift nothing, yet its vacuum step lies 0.21 ± 0.05 V from that of the stack with no layer, for an unknown cause. So the zero of these shifts is unsure by about that much, and those from the blank were mostly more negative than the measured ones.", "threshold_shift_of_all_cells_V": {"mean": -0.209, "standard_error": 0.069, "cells": 128, "mean_from_the_stack_with_no_layer": 0.004}, "r2SCAN": {"vacuum_step_hafnia_less_silica_eV": -2.228, "slab_gap_eV": 2.962, "highest_filled_state_shares": {"O": 0.96, "Si": 0.03, "Hf": 0.01, "Mg": 0.0, "W": 0.0}, "lowest_empty_state_shares": {"O": 0.38, "Si": 0.0, "Hf": 0.1, "Mg": 0.0, "W": 0.51}, "threshold_shift_V": 1.565, "largest_force_left_eV_per_angstrom": 0.105, "dopants": {"Mg": {"effective_coordination_number": 4.35, "oxygen_bond_angstrom": 2.021, "share_of_its_oxygens_on_Si": 0.44, "share_of_its_oxygens_on_Hf": 0.67}, "W": {"effective_coordination_number": 4.36, "oxygen_bond_angstrom": 1.815, "share_of_its_oxygens_on_Si": 0.22, "share_of_its_oxygens_on_Hf": 0.67}}, "Si_O_Si_bridges": 43, "oxygens_on_one_Si": 10, "O_O_bonds": 0}, "structure_from_the_learned_potentials": {"cell_angstrom": [10.5, 10.5, 28.0], "elements": "O O O O O O O O O Si O O Si Si O Si Si Si O O O O O O O Si O O O O O Si O O O O O O O O O O Si Si Si O Si O O O Si O O O Si Si O O Si Si Si O Si O Si Si O O Si O Si Si O Hf O O Hf Hf Hf O O Hf Hf O O O O Hf O O O O Hf Hf Hf Hf Hf O O O O Hf Hf O O O Hf O Hf O O O Hf Hf O O Hf O O Hf O Hf O O O Hf Hf O O O O O O Hf O O O O O O O O O O O O O O Mg W Mg O O O W O", "tags": "011011101101010001010010001001110010000111001101111111010001000001001111211122121221111211221111112221122222122211212222221212211111221222121111111111111111", "positions_angstrom": [[2.528, 2.356, 7.846], [2.956, 7.916, 10.862], [9.425, 0.574, 10.394], [9.384, 2.866, 5.573], [2.691, 3.5, 12.283], [0.314, 2.276, 12.746], [7.625, 0.963, 12.18], [5.701, 1.542, 8.231], [4.987, 2.004, 10.864], [2.58, 8.694, 9.481], [9.777, 0.232, 5.843], [10.108, 4.706, 12.472], [1.121, 2.605, 8.62], [7.826, 0.863, 10.566], [4.651, 5.591, 5.303], [5.046, 5.304, 8.457], [5.757, 1.38, 6.618], [10.147, 9.78, 9.739], [10.267, 6.33, 7.658], [8.524, 3.215, 14.069], [6.161, 8.542, 7.961], [0.676, 4.146, 8.463], [4.073, 4.993, 14.912], [8.3, 8.687, 6.291], [2.06, 7.514, 8.444], [2.782, 2.344, 6.227], [5.636, 5.635, 16.919], [6.246, 7.569, 5.518], [6.214, 5.723, 7.426], [6.806, 10.26, 9.878], [1.278, 9.696, 9.684], [8.901, 5.237, 11.513], [2.756, 3.814, 5.539], [6.211, 10.37, 6.144], [7.454, 2.283, 9.919], [10.495, 1.789, 7.778], [9.468, 9.701, 8.297], [2.093, 6.323, 6.134], [4.251, 1.66, 6.005], [3.993, 9.471, 9.065], [1.251, 2.322, 10.211], [5.601, 8.259, 10.703], [6.706, 8.83, 6.464], [8.045, 3.649, 6.159], [4.431, 7.152, 10.986], [5.874, 2.976, 13.494], [3.29, 5.213, 6.122], [5.369, 0.06, 13.205], [0.431, 3.83, 14.928], [4.571, 6.302, 9.601], [1.69, 2.289, 11.799], [5.614, 4.001, 9.211], [4.495, 6.359, 12.35], [8.626, 6.703, 12.105], [1.117, 7.121, 7.173], [7.095, 3.958, 13.395], [1.428, 1.684, 5.578], [7.371, 4.934, 5.331], [9.78, 4.975, 8.425], [10.144, 3.502, 13.557], [6.162, 5.963, 5.82], [6.855, 2.518, 6.183], [9.676, 9.382, 6.726], [8.59, 4.231, 7.599], [10.389, 1.69, 6.147], [5.636, 9.204, 9.378], [3.717, 4.89, 7.652], [0.492, 8.458, 6.481], [8.928, 8.254, 12.053], [9.247, 5.238, 9.946], [5.849, 2.466, 9.585], [6.961, 10.36, 13.168], [3.571, 9.069, 22.697], [3.18, 3.523, 16.043], [9.243, 2.756, 17.162], [3.464, 2.179, 14.756], [1.822, 2.668, 22.267], [1.823, 7.917, 22.264], [0.048, 4.274, 16.887], [7.074, 6.628, 22.633], [3.587, 0.472, 18.963], [3.572, 5.253, 21.166], [5.323, 7.916, 22.265], [8.993, 0.173, 16.845], [7.58, 4.385, 11.911], [1.688, 6.57, 13.753], [7.19, 5.482, 19.049], [0.076, 0.003, 21.166], [10.215, 8.674, 13.053], [0.223, 7.705, 18.602], [0.07, 3.819, 22.69], [5.321, 9.383, 20.877], [1.786, 1.156, 18.509], [5.433, 1.21, 18.361], [4.32, 1.753, 12.782], [10.331, 9.284, 17.476], [5.504, 4.47, 18.598], [8.379, 8.345, 17.621], [0.073, 6.629, 22.633], [3.574, 1.379, 22.639], [1.823, 4.132, 20.875], [7.15, 9.635, 16.516], [3.407, 9.111, 16.434], [8.825, 9.387, 20.873], [1.825, 1.406, 20.685], [8.826, 6.658, 20.679], [8.822, 2.666, 22.259], [0.073, 9.07, 22.691], [8.416, 1.555, 18.493], [7.07, 3.817, 22.686], [5.319, 1.404, 20.679], [7.074, 1.377, 22.63], [8.892, 6.549, 18.475], [1.95, 6.372, 18.517], [5.322, 6.655, 20.681], [2.572, 0.986, 12.138], [5.321, 2.667, 22.26], [8.822, 4.136, 20.872], [8.828, 1.407, 20.677], [0.072, 5.252, 21.165], [1.825, 6.654, 20.681], [7.073, 0.001, 21.164], [10.451, 0.34, 18.978], [3.573, 3.82, 22.692], [0.249, 8.101, 15.776], [7.072, 5.252, 21.164], [3.573, 0.002, 21.17], [0.09, 5.196, 18.949], [6.621, 7.798, 15.55], [1.682, 10.207, 17.073], [3.643, 5.237, 19.061], [7.571, 0.01, 14.688], [1.825, 9.381, 20.873], [8.824, 7.919, 22.261], [6.866, 1.307, 16.879], [3.572, 6.627, 22.636], [0.073, 1.378, 22.636], [5.32, 4.134, 20.87], [7.614, 8.966, 12.612], [7.073, 9.068, 22.69], [6.744, 2.793, 18.913], [4.516, 2.97, 17.51], [7.048, 0.059, 19.016], [5.142, 9.941, 16.979], [2.959, 7.905, 17.844], [4.12, 7.552, 15.35], [9.544, 8.54, 10.603], [9.168, 5.646, 16.771], [8.264, 1.76, 15.542], [1.043, 8.13, 14.182], [3.164, 5.213, 13.09], [1.667, 2.714, 17.367], [1.885, 5.246, 16.852], [6.733, 5.323, 14.278], [5.51, 6.341, 15.298], [2.344, 9.278, 14.515]]}, "structure_after_r2SCAN": {"cell_angstrom": [10.5, 10.5, 28.0], "elements": "O O O O O O O O O Si O O Si Si O Si Si Si O O O O O O O Si O O O O O Si O O O O O O O O O O Si Si Si O Si O O O Si O O O Si Si O O Si Si Si O Si O Si Si O O Si O Si Si O Hf O O Hf Hf Hf O O Hf Hf O O O O Hf O O O O Hf Hf Hf Hf Hf O O O O Hf Hf O O O Hf O Hf O O O Hf Hf O O Hf O O Hf O Hf O O O Hf Hf O O O O O O Hf O O O O O O O O O O O O O O Mg W Mg O O O W O", "tags": "011011101101010001010010001001110010000111001101111111010001000001001111211122121221111211221111112221122222122211212222221212211111221222121111111111111111", "positions_angstrom": [[2.528, 2.356, 7.846], [2.978, 7.853, 10.899], [9.436, 0.408, 10.454], [9.384, 2.866, 5.573], [2.74, 3.273, 12.223], [0.403, 1.943, 12.65], [7.601, 0.832, 12.117], [5.701, 1.542, 8.231], [5.081, 1.968, 10.826], [2.589, 8.646, 9.516], [9.777, 0.232, 5.843], [10.206, 4.393, 12.257], [1.121, 2.605, 8.62], [7.849, 0.78, 10.51], [4.651, 5.591, 5.303], [5.046, 5.304, 8.457], [5.757, 1.38, 6.618], [10.156, 9.658, 9.728], [10.267, 6.33, 7.658], [8.65, 2.968, 13.897], [6.161, 8.542, 7.961], [0.676, 4.146, 8.463], [4.14, 4.714, 14.622], [8.3, 8.687, 6.291], [2.06, 7.514, 8.444], [2.782, 2.344, 6.227], [5.654, 5.444, 16.62], [6.246, 7.569, 5.518], [6.214, 5.723, 7.426], [6.804, 10.219, 9.832], [1.282, 9.626, 9.735], [8.963, 5.075, 11.47], [2.756, 3.814, 5.539], [6.211, 10.37, 6.144], [7.531, 2.218, 9.868], [10.495, 1.789, 7.778], [9.468, 9.701, 8.297], [2.093, 6.323, 6.134], [4.251, 1.66, 6.005], [3.987, 9.435, 9.097], [1.248, 2.229, 10.17], [5.62, 8.221, 10.689], [6.706, 8.83, 6.464], [8.045, 3.649, 6.159], [4.471, 7.118, 11.001], [6.006, 2.674, 13.446], [3.29, 5.213, 6.122], [5.385, -0.232, 13.036], [0.611, 3.587, 14.683], [4.557, 6.268, 9.621], [1.773, 2.057, 11.704], [5.655, 4.004, 9.208], [4.607, 6.283, 12.351], [8.819, 6.514, 12.176], [1.117, 7.121, 7.173], [7.197, 3.681, 13.278], [1.428, 1.684, 5.578], [7.371, 4.934, 5.331], [9.78, 4.975, 8.425], [10.257, 3.226, 13.369], [6.162, 5.963, 5.82], [6.855, 2.518, 6.183], [9.676, 9.382, 6.726], [8.59, 4.231, 7.599], [10.389, 1.69, 6.147], [5.628, 9.173, 9.37], [3.717, 4.89, 7.652], [0.492, 8.458, 6.481], [9.007, 8.069, 11.914], [9.224, 5.247, 9.91], [5.922, 2.466, 9.555], [6.978, 10.112, 12.982], [3.708, 8.729, 22.339], [3.28, 3.262, 15.771], [9.418, 2.427, 16.861], [3.541, 1.817, 14.599], [1.959, 2.328, 21.909], [1.96, 7.577, 21.907], [0.177, 3.984, 16.621], [7.211, 6.288, 22.276], [3.702, 0.172, 18.617], [3.708, 4.913, 20.809], [5.459, 7.576, 21.908], [9.111, -0.144, 16.538], [7.64, 4.21, 11.814], [1.734, 6.395, 13.342], [7.33, 5.178, 18.696], [0.212, -0.336, 20.808], [10.285, 8.629, 12.845], [0.348, 7.398, 18.262], [0.207, 3.479, 22.333], [5.458, 9.044, 20.52], [1.9, 0.848, 18.165], [5.542, 0.942, 18.021], [4.405, 1.509, 12.674], [10.454, 8.978, 17.138], [5.634, 4.208, 18.24], [8.506, 8.018, 17.289], [0.21, 6.29, 22.275], [3.71, 1.039, 22.282], [1.96, 3.793, 20.517], [7.243, 9.338, 16.284], [3.513, 8.876, 16.111], [8.961, 9.048, 20.516], [1.961, 1.066, 20.327], [8.962, 6.318, 20.321], [8.959, 2.326, 21.902], [0.21, 8.731, 22.333], [8.525, 1.263, 18.166], [7.206, 3.477, 22.328], [5.456, 1.065, 20.321], [7.21, 1.038, 22.272], [9.02, 6.243, 18.129], [2.095, 6.115, 18.172], [5.459, 6.316, 20.324], [2.685, 0.757, 11.934], [5.457, 2.327, 21.902], [8.958, 3.796, 20.514], [8.965, 1.068, 20.32], [0.208, 4.912, 20.807], [1.962, 6.315, 20.324], [7.209, -0.339, 20.806], [10.595, -0.0, 18.654], [3.709, 3.48, 22.335], [0.419, 7.809, 15.46], [7.208, 4.913, 20.807], [3.709, -0.338, 20.813], [0.222, 4.886, 18.622], [6.625, 7.572, 15.237], [1.778, 9.941, 16.716], [3.764, 4.933, 18.719], [7.634, -0.298, 14.472], [1.962, 9.041, 20.515], [8.96, 7.58, 21.904], [7.001, 1.043, 16.582], [3.709, 6.288, 22.279], [0.209, 1.038, 22.279], [5.457, 3.794, 20.513], [7.653, 8.768, 12.362], [7.21, 8.729, 22.332], [6.883, 2.505, 18.597], [4.657, 2.697, 17.196], [7.166, -0.27, 18.651], [5.234, 9.71, 16.654], [3.079, 7.676, 17.546], [4.101, 7.282, 15.062], [9.564, 8.311, 10.435], [9.274, 5.322, 16.446], [8.388, 1.43, 15.24], [1.163, 7.961, 13.846], [3.202, 5.039, 12.867], [1.8, 2.463, 17.118], [1.999, 4.995, 16.536], [6.833, 5.05, 14.127], [5.531, 6.113, 14.972], [2.457, 9.107, 14.188]]}, "run_times": ["melt and quench of 2 cells with the learned potential PET-MAD, 64 runs (156 atoms): 2,168 to 6,032 s each on 4 vCPUs (AMD EPYC, Intel Xeon).", "r²SCAN relaxation, 128 runs (156 atoms): 76 to 901 s each on 16 vCPUs (AMD EPYC, Intel Xeon).", "HSE06 single point, 4 runs (156 atoms): 387 to 695 s each on 16 vCPUs (AMD EPYC)."]}